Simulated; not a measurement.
{"material": "amorphous Ti₀.₉Mg₀.₁O₁.₉ on GaN", "family": "amorphous insulators on GaN and silicon carbide", "design": {"channel": "GaN", "host": "Ti", "guest": "Mg", "share": 0.1, "nitrogen": 0}, "what": "one periodic stack of amorphous Ti₀.₉Mg₀.₁O₁.₉ and GaN(0001), with two interfaces", "formula": "Ga120Mg4Ti35H18N120O83", "method": "Quenched from the melt with the learned potential PET-MAD, and partly relaxed in r²SCAN with the channel's inner planes held. The barriers use this stack's line-up, HSE06 edges for the channel, and dielectric-dependent PBE0 edges for the vibrating glass. The channel is two mirrored halves, whose backs are capped with hydrogen and face each other across a gap.", "check_against_measurements": {"summary": "Barriers for holes were compared with 18 photoemission values from three groups, mostly of simple oxides on GaN. A change of insulator within one group's values was 0.63 eV off, against 1.03 eV for predicting no change, but among the metal oxides alone it was hardly better than predicting no change. Barriers for electrons failed the same check (1.6 eV off, no better than no change), and oxynitrides, the interface's own dipole and the other properties are unchecked.", "properties": {"barrier for holes": {"bar": "missed, with an error in a change of 0.63 eV, where 0.5 was allowed and predicting no change gives 1.03", "least_change_taken_as_resolved": "0.65 eV"}}, "failed": {"barrier for electrons": "an error in a change of 1.63 eV, against a bar of 0.50 and 1.60 for predicting no change"}}, "known_limit": "Against 12 measured cases on GaN and SiC, ten of this method's conduction edges were within about 0.8 eV, as often high as low. MgO's was about 3 eV too low, and that of an oxide of Al and Ti 1.5 eV too high. So a change in the barrier for electrons between insulators was no better than predicting none.", "caveats": ["By our own rule, a cell is partly crystallised if its cations' strongest Bragg peak is over half a perfect crystal's. Glassy ones have 0.15 to 0.4 of it, and some lie between.", "The hybrid's gaps of these glasses can miss those of real films by about 2 eV either way. Silica's is 9.9 eV against a measured 8.9 (Afanas'ev and Stesmans, 2000), and MgO's barriers on GaN are 2.3 eV for holes and 0.1 for electrons, against a measured 1.2 and 2.8 (Supardan and colleagues, 2019)."], "against_photoemission": "This very pair wasn't compared. In the check's TiO₂ on GaN, the insulator's conduction edge over the channel's valence edge is 0.53 eV above one group's measured value, and the barrier for holes is 0.34 eV above one group's measured value. This design may miss by another amount.", "quench_ps": 13.8, "partly_crystallised": false, "strongest_bragg_peak_of_the_cations": 0.242, "barriers_ev": {"electrons": 0.614, "holes": 0.882}, "r2scan_gap_at_one_k_point_ev": 2.376, "largest_force_left_ev_angstrom": 0.353, "structure_from_learned_potential": {"lattice_angstrom": [[9.567, 5.524, 0.0], [-9.567, 5.524, 0.0], [0.0, 0.0, 46.489]], "sites_fractional": [["Ga", 0.0071, 0.5127, 0.603], ["Ga", 0.1714, 0.8388, 0.6013], ["Ga", 0.9938, 0.9914, 0.6024], ["Ga", 0.1624, 0.3295, 0.6064], ["Ga", 0.3349, 0.6696, 0.6034], ["Ga", 0.3347, 0.1701, 0.603], ["Ga", 0.5003, 0.5038, 0.6057], ["Ga", 0.6642, 0.8325, 0.6024], ["Ga", 0.5009, 0.0046, 0.6033], ["Ga", 0.671, 0.3387, 0.6049], ["Ga", 0.8333, 0.6651, 0.602], ["Ga", 0.8358, 0.1671, 0.6044], ["N", 0.1732, 0.6728, 0.588], ["N", 0.3378, 0.0077, 0.5884], ["N", 0.1625, 0.1638, 0.5906], ["N", 0.3299, 0.497, 0.5915], ["N", 0.4995, 0.8366, 0.5893], ["N", 0.5026, 0.338, 0.5909], ["N", 0.6657, 0.6661, 0.5896], ["N", 0.8325, 0.9989, 0.5894], ["N", 0.6713, 0.1719, 0.5906], ["N", 0.8352, 0.5005, 0.589], ["N", 0.0003, 0.8307, 0.5888], ["N", 0.0016, 0.3387, 0.5917], ["Ga", 0.1677, 0.6673, 0.547], ["Ga", 0.3344, 0.0013, 0.5471], ["Ga", 0.1663, 0.1666, 0.5481], ["Ga", 0.3327, 0.4991, 0.5487], ["Ga", 0.4995, 0.8338, 0.5476], ["Ga", 0.5009, 0.3344, 0.5484], ["Ga", 0.666, 0.666, 0.5477], ["Ga", 0.8331, 0.9998, 0.5475], ["Ga", 0.6675, 0.1678, 0.5483], ["Ga", 0.8334, 0.4995, 0.5475], ["Ga", 0.0001, 0.8329, 0.547], ["Ga", 0.0006, 0.3342, 0.5486], ["N", 0.0, 0.5, 0.5339], ["N", 0.1667, 0.8333, 0.5339], ["N", 0.0, 0.0, 0.5339], ["N", 0.1667, 0.3333, 0.5339], ["N", 0.3333, 0.6667, 0.5339], ["N", 0.3333, 0.1667, 0.5339], ["N", 0.5, 0.5, 0.5339], ["N", 0.6667, 0.8333, 0.5339], ["N", 0.5, 0.0, 0.5339], ["N", 0.6667, 0.3333, 0.5339], ["N", 0.8333, 0.6667, 0.5339], ["N", 0.8333, 0.1667, 0.5339], ["Ga", 0.0, 0.5, 0.4918], ["Ga", 0.1667, 0.8333, 0.4918], ["Ga", 0.0, 0.0, 0.4918], ["Ga", 0.1667, 0.3333, 0.4918], ["Ga", 0.3333, 0.6667, 0.4918], ["Ga", 0.3333, 0.1667, 0.4918], ["Ga", 0.5, 0.5, 0.4918], ["Ga", 0.6667, 0.8333, 0.4918], ["Ga", 0.5, 0.0, 0.4918], ["Ga", 0.6667, 0.3333, 0.4918], ["Ga", 0.8333, 0.6667, 0.4918], ["Ga", 0.8333, 0.1667, 0.4918], ["N", 0.1667, 0.6667, 0.478], ["N", 0.3333, 1.0, 0.478], ["N", 0.1667, 0.1667, 0.478], ["N", 0.3333, 0.5, 0.478], ["N", 0.5, 0.8333, 0.478], ["N", 0.5, 0.3333, 0.478], ["N", 0.6667, 0.6667, 0.478], ["N", 0.8333, 1.0, 0.478], ["N", 0.6667, 0.1667, 0.478], ["N", 0.8333, 0.5, 0.478], ["N", 0.0, 0.8333, 0.478], ["N", 1.0, 0.3333, 0.478], ["Ga", 0.1667, 0.6667, 0.4359], ["Ga", 0.3333, 1.0, 0.4359], ["Ga", 0.1667, 0.1667, 0.4359], ["Ga", 0.3333, 0.5, 0.4359], ["Ga", 0.5, 0.8333, 0.4359], ["Ga", 0.5, 0.3333, 0.4359], ["Ga", 0.6667, 0.6667, 0.4359], ["Ga", 0.8333, 1.0, 0.4359], ["Ga", 0.6667, 0.1667, 0.4359], ["Ga", 0.8333, 0.5, 0.4359], ["Ga", 0.0, 0.8333, 0.4359], ["Ga", 1.0, 0.3333, 0.4359], ["N", 0.0, 0.5, 0.4222], ["N", 0.1667, 0.8333, 0.4222], ["N", 0.0, 0.0, 0.4222], ["N", 0.1667, 0.3333, 0.4222], ["N", 0.3333, 0.6667, 0.4222], ["N", 0.3333, 0.1667, 0.4222], ["N", 0.5, 0.5, 0.4222], ["N", 0.6667, 0.8333, 0.4222], ["N", 0.5, 0.0, 0.4222], ["N", 0.6667, 0.3333, 0.4222], ["N", 0.8333, 0.6667, 0.4222], ["N", 0.8333, 0.1667, 0.4222], ["Ga", 0.0, 0.5, 0.3801], ["Ga", 0.1667, 0.8333, 0.3801], ["Ga", 0.0, 0.0, 0.3801], ["Ga", 0.1667, 0.3333, 0.3801], ["Ga", 0.3333, 0.6667, 0.3801], ["Ga", 0.3333, 0.1667, 0.3801], ["Ga", 0.5, 0.5, 0.3801], ["Ga", 0.6667, 0.8333, 0.3801], ["Ga", 0.5, 0.0, 0.3801], ["Ga", 0.6667, 0.3333, 0.3801], ["Ga", 0.8333, 0.6667, 0.3801], ["Ga", 0.8333, 0.1667, 0.3801], ["N", 0.1667, 0.6667, 0.3663], ["N", 0.3333, 1.0, 0.3663], ["N", 0.1667, 0.1667, 0.3663], ["N", 0.3333, 0.5, 0.3663], ["N", 0.5, 0.8333, 0.3663], ["N", 0.5, 0.3333, 0.3663], ["N", 0.6667, 0.6667, 0.3663], ["N", 0.8333, 1.0, 0.3663], ["N", 0.6667, 0.1667, 0.3663], ["N", 0.8333, 0.5, 0.3663], ["N", 0.0, 0.8333, 0.3663], ["N", 1.0, 0.3333, 0.3663], ["H", 0.3333, 1.0, 0.3444], ["H", 0.1667, 0.1667, 0.3444], ["H", 0.3333, 0.5, 0.3444], ["H", 0.5, 0.8333, 0.3444], ["H", 0.6667, 0.6667, 0.3444], ["H", 0.6667, 0.1667, 0.3444], ["H", 0.8333, 0.5, 0.3444], ["H", 0.0, 0.8333, 0.3444], ["H", 1.0, 0.3333, 0.3444], ["Ga", 0.9993, 0.4993, 0.0013], ["Ga", 0.1672, 0.8339, 0.9996], ["Ga", 0.0024, 0.0025, 0.9979], ["Ga", 0.1656, 0.3316, 0.0003], ["Ga", 0.3309, 0.6642, 0.0008], ["Ga", 0.3364, 0.1683, 0.0017], ["Ga", 0.4965, 0.5003, 0.9991], ["Ga", 0.6628, 0.8298, 0.0017], ["Ga", 0.5017, 0.9997, 0.0005], ["Ga", 0.6664, 0.3327, 0.9992], ["Ga", 0.8318, 0.6673, 0.9991], ["Ga", 0.8333, 0.1631, 0.9994], ["N", 0.1659, 0.6672, 0.0138], ["N", 0.3351, 0.0001, 0.0136], ["N", 0.1668, 0.1657, 0.0139], ["N", 0.33, 0.498, 0.0142], ["N", 0.4969, 0.8316, 0.0148], ["N", 0.5028, 0.336, 0.0137], ["N", 0.6644, 0.664, 0.0137], ["N", 0.8339, 0.9973, 0.0132], ["N", 0.6685, 0.1673, 0.0134], ["N", 0.8316, 0.5003, 0.0131], ["N", 0.9997, 0.8349, 0.0126], ["N", 0.9981, 0.3299, 0.014], ["Ga", 0.1669, 0.667, 0.0559], ["Ga", 0.3337, 0.9998, 0.0558], ["Ga", 0.1661, 0.1663, 0.0558], ["Ga", 0.3331, 0.4996, 0.0559], ["Ga", 0.4995, 0.8331, 0.0563], ["Ga", 0.501, 0.3343, 0.0557], ["Ga", 0.6663, 0.6658, 0.0557], ["Ga", 0.8341, 0.0001, 0.0555], ["Ga", 0.6673, 0.167, 0.0556], ["Ga", 0.8327, 0.5001, 0.0555], ["Ga", 0.9999, 0.8339, 0.0551], ["Ga", 0.9998, 0.3325, 0.0558], ["N", 0.0, 0.5, 0.0696], ["N", 0.1667, 0.8333, 0.0696], ["N", 0.0, 0.0, 0.0696], ["N", 0.1667, 0.3333, 0.0696], ["N", 0.3333, 0.6667, 0.0696], ["N", 0.3333, 0.1667, 0.0696], ["N", 0.5, 0.5, 0.0696], ["N", 0.6667, 0.8333, 0.0696], ["N", 0.5, 0.0, 0.0696], ["N", 0.6667, 0.3333, 0.0696], ["N", 0.8333, 0.6667, 0.0696], ["N", 0.8333, 0.1667, 0.0696], ["Ga", 0.0, 0.5, 0.1117], ["Ga", 0.1667, 0.8333, 0.1117], ["Ga", 0.0, 0.0, 0.1117], ["Ga", 0.1667, 0.3333, 0.1117], ["Ga", 0.3333, 0.6667, 0.1117], ["Ga", 0.3333, 0.1667, 0.1117], ["Ga", 0.5, 0.5, 0.1117], ["Ga", 0.6667, 0.8333, 0.1117], ["Ga", 0.5, 0.0, 0.1117], ["Ga", 0.6667, 0.3333, 0.1117], ["Ga", 0.8333, 0.6667, 0.1117], ["Ga", 0.8333, 0.1667, 0.1117], ["N", 0.1667, 0.6667, 0.1255], ["N", 0.3333, 1.0, 0.1255], ["N", 0.1667, 0.1667, 0.1255], ["N", 0.3333, 0.5, 0.1255], ["N", 0.5, 0.8333, 0.1255], ["N", 0.5, 0.3333, 0.1255], ["N", 0.6667, 0.6667, 0.1255], ["N", 0.8333, 1.0, 0.1255], ["N", 0.6667, 0.1667, 0.1255], ["N", 0.8333, 0.5, 0.1255], ["N", 0.0, 0.8333, 0.1255], ["N", 1.0, 0.3333, 0.1255], ["Ga", 0.1667, 0.6667, 0.1676], ["Ga", 0.3333, 1.0, 0.1676], ["Ga", 0.1667, 0.1667, 0.1676], ["Ga", 0.3333, 0.5, 0.1676], ["Ga", 0.5, 0.8333, 0.1676], ["Ga", 0.5, 0.3333, 0.1676], ["Ga", 0.6667, 0.6667, 0.1676], ["Ga", 0.8333, 1.0, 0.1676], ["Ga", 0.6667, 0.1667, 0.1676], ["Ga", 0.8333, 0.5, 0.1676], ["Ga", 0.0, 0.8333, 0.1676], ["Ga", 1.0, 0.3333, 0.1676], ["N", 0.0, 0.5, 0.1814], ["N", 0.1667, 0.8333, 0.1814], ["N", 0.0, 0.0, 0.1814], ["N", 0.1667, 0.3333, 0.1814], ["N", 0.3333, 0.6667, 0.1814], ["N", 0.3333, 0.1667, 0.1814], ["N", 0.5, 0.5, 0.1814], ["N", 0.6667, 0.8333, 0.1814], ["N", 0.5, 0.0, 0.1814], ["N", 0.6667, 0.3333, 0.1814], ["N", 0.8333, 0.6667, 0.1814], ["N", 0.8333, 0.1667, 0.1814], ["Ga", 0.0, 0.5, 0.2235], ["Ga", 0.1667, 0.8333, 0.2235], ["Ga", 0.0, 0.0, 0.2235], ["Ga", 0.1667, 0.3333, 0.2235], ["Ga", 0.3333, 0.6667, 0.2235], ["Ga", 0.3333, 0.1667, 0.2235], ["Ga", 0.5, 0.5, 0.2235], ["Ga", 0.6667, 0.8333, 0.2235], ["Ga", 0.5, 0.0, 0.2235], ["Ga", 0.6667, 0.3333, 0.2235], ["Ga", 0.8333, 0.6667, 0.2235], ["Ga", 0.8333, 0.1667, 0.2235], ["N", 0.1667, 0.6667, 0.2372], ["N", 0.3333, 1.0, 0.2372], ["N", 0.1667, 0.1667, 0.2372], ["N", 0.3333, 0.5, 0.2372], ["N", 0.5, 0.8333, 0.2372], ["N", 0.5, 0.3333, 0.2372], ["N", 0.6667, 0.6667, 0.2372], ["N", 0.8333, 1.0, 0.2372], ["N", 0.6667, 0.1667, 0.2372], ["N", 0.8333, 0.5, 0.2372], ["N", 0.0, 0.8333, 0.2372], ["N", 1.0, 0.3333, 0.2372], ["H", 0.3333, 1.0, 0.2592], ["H", 0.1667, 0.1667, 0.2592], ["H", 0.3333, 0.5, 0.2592], ["H", 0.5, 0.8333, 0.2592], ["H", 0.6667, 0.6667, 0.2592], ["H", 0.6667, 0.1667, 0.2592], ["H", 0.8333, 0.5, 0.2592], ["H", 0.0, 0.8333, 0.2592], ["H", 1.0, 0.3333, 0.2592], ["O", 0.7993, 0.4593, 0.8586], ["O", 0.03, 0.594, 0.6392], ["Ti", 0.3261, 0.487, 0.9341], ["O", 0.1534, 0.1421, 0.7445], ["O", 0.8308, 0.6627, 0.6419], ["Ti", 0.2271, 0.5353, 0.7193], ["Ti", 0.1405, 0.517, 0.7869], ["O", 0.1656, 0.4673, 0.9171], ["O", 0.5883, 0.8001, 0.8154], ["O", 0.9001, 0.8612, 0.7199], ["Ti", 0.69, 0.1921, 0.9373], ["O", 0.9112, 0.6413, 0.7437], ["O", 0.8503, 0.3033, 0.9172], ["O", 0.1825, 0.8357, 0.7869], ["Ti", 0.0862, 0.0004, 0.7198], ["Ti", 0.6052, 0.7622, 0.8883], ["Mg", 0.5198, 0.366, 0.9367], ["Ti", 0.5427, 0.6791, 0.6689], ["O", 0.014, 0.0349, 0.9576], ["O", 0.99, 0.954, 0.6431], ["O", 0.1235, 0.2722, 0.6457], ["O", 0.4692, 0.6562, 0.9138], ["O", 0.0959, 0.3527, 0.7106], ["O", 0.4358, 0.3259, 0.7577], ["O", 0.6981, 0.6902, 0.6848], ["O", 0.5144, 0.8324, 0.8651], ["Ti", 0.1342, 0.1147, 0.6604], ["O", 0.8905, 0.3501, 0.7444], ["Ti", 0.648, 0.4801, 0.8663], ["O", 0.6386, 0.2535, 0.7384], ["O", 0.901, 0.1231, 0.7471], ["O", 0.482, 0.1741, 0.6889], ["Ti", 0.2023, 0.7166, 0.6605], ["O", 0.1471, 0.8724, 0.7321], ["Ti", 0.34, 0.9026, 0.765], ["O", 0.8369, 0.1288, 0.6429], ["O", 0.3216, 0.3298, 0.9185], ["O", 0.1585, 0.3263, 0.9596], ["O", 0.3234, 0.6737, 0.6433], ["O", 0.4495, 0.929, 0.7961], ["O", 0.4886, 0.0592, 0.8552], ["Ti", 0.5298, 0.8195, 0.7277], ["O", 0.1908, 0.0292, 0.9152], ["Ti", 0.8636, 0.5325, 0.8227], ["Ti", 0.8541, 0.4963, 0.6655], ["Ti", 0.8248, 0.6808, 0.922], ["O", 0.2033, 0.0356, 0.6874], ["O", 0.5692, 0.8505, 0.6902], ["O", 0.0891, 0.3336, 0.7838], ["O", 0.6374, 0.8202, 0.6414], ["Ti", 0.4979, 0.8283, 0.9437], ["O", 0.1764, 0.8424, 0.9605], ["O", 0.4855, 0.3199, 0.8649], ["Ti", 0.1521, 0.8451, 0.8251], ["Ti", 0.0815, 0.2604, 0.7484], ["O", 0.1228, 0.5821, 0.7496], ["O", 0.4557, 0.3808, 0.7058], ["O", 0.6865, 0.3804, 0.6444], ["Ti", 0.4971, 0.9723, 0.888], ["O", 0.6577, 0.5224, 0.7468], ["O", 0.4018, 0.5943, 0.7018], ["O", 0.4882, 0.2449, 0.8079], ["O", 0.6493, 0.8351, 0.962], ["Ti", 0.5747, 0.4088, 0.788], ["Ti", 0.072, 0.6951, 0.7238], ["Mg", 0.6577, 0.0037, 0.6631], ["Ti", 0.9538, 0.2383, 0.6738], ["O", 0.8352, 0.1575, 0.9588], ["O", 0.2625, 0.7943, 0.8425], ["O", 0.2301, 0.0305, 0.8362], ["O", 0.6735, 0.514, 0.9075], ["O", 0.3229, 0.8682, 0.6855], ["O", 0.5669, 0.142, 0.9089], ["O", 0.6304, 0.9398, 0.9122], ["Ti", 0.4143, 0.1605, 0.8414], ["O", 0.4961, 0.5159, 0.6458], ["O", 0.7899, 0.4603, 0.7006], ["O", 0.9619, 0.7187, 0.8294], ["O", 0.0017, 0.4854, 0.9622], ["O", 0.8206, 0.6725, 0.9598], ["O", 0.0256, 0.1057, 0.6903], ["Ti", 0.4197, 0.7986, 0.8233], ["O", 0.9836, 0.7132, 0.6858], ["O", 0.306, 0.6349, 0.8046], ["O", 0.0098, 0.5106, 0.8104], ["O", 0.7814, 0.8166, 0.91], ["Ti", 0.1787, 0.8602, 0.9232], ["O", 0.6482, 0.3094, 0.9588], ["Ti", 0.8794, 0.7838, 0.6712], ["O", 0.9311, 0.379, 0.6661], ["Ti", 0.4679, 0.2225, 0.7278], ["O", 0.5154, 0.5418, 0.7912], ["O", 0.3546, 0.7735, 0.7398], ["O", 0.4697, 0.4865, 0.9602], ["Ti", 0.794, 0.4378, 0.7437], ["O", 0.511, 0.0298, 0.6427], ["O", 0.0027, 0.7327, 0.9106], ["Ti", 0.0097, 0.3654, 0.9392], ["Ti", 0.3648, 0.0214, 0.6666], ["O", 0.7614, 0.4374, 0.7852], ["O", 0.6745, 0.521, 0.8242], ["O", 0.7839, 0.1406, 0.6958], ["Ti", 0.7793, 0.7198, 0.7474], ["O", 0.2904, 0.4613, 0.7485], ["O", 0.3465, 0.8625, 0.9109], ["O", 0.2135, 0.8729, 0.6398], ["O", 0.141, 0.6117, 0.6951], ["Mg", 0.8181, 0.9707, 0.94], ["Ti", 0.7658, 0.1582, 0.734], ["Ti", 0.6483, 0.6809, 0.8128], ["O", 0.7921, 0.7598, 0.7845], ["Mg", 0.5065, 0.3489, 0.6659], ["O", 0.3795, 0.0629, 0.7473], ["Ti", 0.4677, 0.4908, 0.736], ["Ti", 0.1984, 0.1611, 0.9398], ["O", 0.6335, 0.6577, 0.8606], ["O", 0.3292, 0.1791, 0.6433], ["O", 0.3521, 0.6671, 0.9608], ["O", 0.6007, 0.7068, 0.7405], ["O", 0.3378, 0.1817, 0.9619], ["O", 0.5256, 0.9936, 0.9607], ["O", 0.6144, 0.9891, 0.7441]]}, "structure_after_r2scan": {"lattice_angstrom": [[9.567, 5.524, 0.0], [-9.567, 5.524, 0.0], [0.0, 0.0, 46.489]], "sites_fractional": [["Ga", 0.0075, 0.5111, 0.603], ["Ga", 0.1699, 0.8362, 0.601], ["Ga", 0.9961, 0.9919, 0.6004], ["Ga", 0.1613, 0.3251, 0.6071], ["Ga", 0.3361, 0.6671, 0.6033], ["Ga", 0.3329, 0.1669, 0.6023], ["Ga", 0.5, 0.5021, 0.6051], ["Ga", 0.6684, 0.8324, 0.6031], ["Ga", 0.5007, 0.0026, 0.603], ["Ga", 0.6691, 0.3351, 0.6044], ["Ga", 0.8331, 0.6633, 0.6015], ["Ga", 0.8349, 0.1638, 0.6045], ["N", 0.1744, 0.6711, 0.5882], ["N", 0.337, 0.0046, 0.5881], ["N", 0.1635, 0.1641, 0.5897], ["N", 0.3284, 0.494, 0.5915], ["N", 0.5023, 0.8347, 0.5899], ["N", 0.5019, 0.3359, 0.5906], ["N", 0.6658, 0.6648, 0.5894], ["N", 0.833, 0.998, 0.5887], ["N", 0.671, 0.1697, 0.5904], ["N", 0.8348, 0.498, 0.5891], ["N", 0.0, 0.8278, 0.588], ["N", 0.0017, 0.3366, 0.5921], ["Ga", 0.1679, 0.6671, 0.547], ["Ga", 0.3344, 0.001, 0.547], ["Ga", 0.1666, 0.1673, 0.5477], ["Ga", 0.3321, 0.4985, 0.5487], ["Ga", 0.5002, 0.8336, 0.5479], ["Ga", 0.5009, 0.3343, 0.5483], ["Ga", 0.666, 0.6662, 0.5477], ["Ga", 0.8326, 0.9997, 0.5472], ["Ga", 0.6676, 0.1675, 0.5482], ["Ga", 0.8333, 0.4993, 0.5475], ["Ga", 0.0, 0.8323, 0.5467], ["Ga", 0.0007, 0.3338, 0.5489], ["N", 0.0, 0.5, 0.5339], ["N", 0.1667, 0.8333, 0.5339], ["N", 0.0, 0.0, 0.5339], ["N", 0.1667, 0.3333, 0.5339], ["N", 0.3333, 0.6667, 0.5339], ["N", 0.3333, 0.1667, 0.5339], ["N", 0.5, 0.5, 0.5339], ["N", 0.6667, 0.8333, 0.5339], ["N", 0.5, 0.0, 0.5339], ["N", 0.6667, 0.3333, 0.5339], ["N", 0.8333, 0.6667, 0.5339], ["N", 0.8333, 0.1667, 0.5339], ["Ga", 0.0, 0.5, 0.4918], ["Ga", 0.1667, 0.8333, 0.4918], ["Ga", 0.0, 0.0, 0.4918], ["Ga", 0.1667, 0.3333, 0.4918], ["Ga", 0.3333, 0.6667, 0.4918], ["Ga", 0.3333, 0.1667, 0.4918], ["Ga", 0.5, 0.5, 0.4918], ["Ga", 0.6667, 0.8333, 0.4918], ["Ga", 0.5, 0.0, 0.4918], ["Ga", 0.6667, 0.3333, 0.4918], ["Ga", 0.8333, 0.6667, 0.4918], ["Ga", 0.8333, 0.1667, 0.4918], ["N", 0.1667, 0.6667, 0.478], ["N", 0.3333, 1.0, 0.478], ["N", 0.1667, 0.1667, 0.478], ["N", 0.3333, 0.5, 0.478], ["N", 0.5, 0.8333, 0.478], ["N", 0.5, 0.3333, 0.478], ["N", 0.6667, 0.6667, 0.478], ["N", 0.8333, 1.0, 0.478], ["N", 0.6667, 0.1667, 0.478], ["N", 0.8333, 0.5, 0.478], ["N", 0.0, 0.8333, 0.478], ["N", 1.0, 0.3333, 0.478], ["Ga", 0.1667, 0.6667, 0.4359], ["Ga", 0.3333, 1.0, 0.4359], ["Ga", 0.1667, 0.1667, 0.4359], ["Ga", 0.3333, 0.5, 0.4359], ["Ga", 0.5, 0.8333, 0.4359], ["Ga", 0.5, 0.3333, 0.4359], ["Ga", 0.6667, 0.6667, 0.4359], ["Ga", 0.8333, 1.0, 0.4359], ["Ga", 0.6667, 0.1667, 0.4359], ["Ga", 0.8333, 0.5, 0.4359], ["Ga", 0.0, 0.8333, 0.4359], ["Ga", 1.0, 0.3333, 0.4359], ["N", 0.0, 0.5, 0.4222], ["N", 0.1667, 0.8333, 0.4222], ["N", 0.0, 0.0, 0.4222], ["N", 0.1667, 0.3333, 0.4222], ["N", 0.3333, 0.6667, 0.4222], ["N", 0.3333, 0.1667, 0.4222], ["N", 0.5, 0.5, 0.4222], ["N", 0.6667, 0.8333, 0.4222], ["N", 0.5, 0.0, 0.4222], ["N", 0.6667, 0.3333, 0.4222], ["N", 0.8333, 0.6667, 0.4222], ["N", 0.8333, 0.1667, 0.4222], ["Ga", 0.0, 0.5, 0.3801], ["Ga", 0.1667, 0.8333, 0.3801], ["Ga", 0.0, 0.0, 0.3801], ["Ga", 0.1667, 0.3333, 0.3801], ["Ga", 0.3333, 0.6667, 0.3801], ["Ga", 0.3333, 0.1667, 0.3801], ["Ga", 0.5, 0.5, 0.3801], ["Ga", 0.6667, 0.8333, 0.3801], ["Ga", 0.5, 0.0, 0.3801], ["Ga", 0.6667, 0.3333, 0.3801], ["Ga", 0.8333, 0.6667, 0.3801], ["Ga", 0.8333, 0.1667, 0.3801], ["N", 0.1667, 0.6667, 0.3663], ["N", 0.3333, 1.0, 0.3663], ["N", 0.1667, 0.1667, 0.3663], ["N", 0.3333, 0.5, 0.3663], ["N", 0.5, 0.8333, 0.3663], ["N", 0.5, 0.3333, 0.3663], ["N", 0.6667, 0.6667, 0.3663], ["N", 0.8333, 1.0, 0.3663], ["N", 0.6667, 0.1667, 0.3663], ["N", 0.8333, 0.5, 0.3663], ["N", 0.0, 0.8333, 0.3663], ["N", 1.0, 0.3333, 0.3663], ["H", 0.3333, 1.0, 0.3444], ["H", 0.1667, 0.1667, 0.3444], ["H", 0.3333, 0.5, 0.3444], ["H", 0.5, 0.8333, 0.3444], ["H", 0.6667, 0.6667, 0.3444], ["H", 0.6667, 0.1667, 0.3444], ["H", 0.8333, 0.5, 0.3444], ["H", 0.0, 0.8333, 0.3444], ["H", 1.0, 0.3333, 0.3444], ["Ga", 0.9995, 0.5, 0.0013], ["Ga", 0.1676, 0.8345, 0.9995], ["Ga", 0.0035, 0.004, 0.9979], ["Ga", 0.1655, 0.3329, 0.0005], ["Ga", 0.332, 0.6648, 0.0011], ["Ga", 0.3365, 0.1692, 0.0018], ["Ga", 0.4968, 0.5008, 0.9994], ["Ga", 0.6637, 0.8306, 0.0026], ["Ga", 0.5015, 0.0006, 0.0013], ["Ga", 0.667, 0.3316, 0.999], ["Ga", 0.8321, 0.6676, 0.9995], ["Ga", 0.834, 0.1645, 0.0], ["N", 0.1664, 0.6681, 0.0138], ["N", 0.3344, 0.0008, 0.0139], ["N", 0.1674, 0.167, 0.0139], ["N", 0.3307, 0.4985, 0.0145], ["N", 0.4974, 0.8324, 0.0152], ["N", 0.5037, 0.3363, 0.0137], ["N", 0.665, 0.6642, 0.0141], ["N", 0.8355, 0.9987, 0.0136], ["N", 0.6691, 0.1676, 0.014], ["N", 0.8316, 0.5003, 0.0132], ["N", 0.0005, 0.8358, 0.0126], ["N", 0.9988, 0.3316, 0.0143], ["Ga", 0.1669, 0.6672, 0.0558], ["Ga", 0.3334, 0.9999, 0.0559], ["Ga", 0.1662, 0.1665, 0.0557], ["Ga", 0.3331, 0.4996, 0.056], ["Ga", 0.4994, 0.8332, 0.0565], ["Ga", 0.5012, 0.3344, 0.0556], ["Ga", 0.6663, 0.6657, 0.0558], ["Ga", 0.8345, 0.0004, 0.0556], ["Ga", 0.6674, 0.1673, 0.0558], ["Ga", 0.8325, 0.4999, 0.0554], ["Ga", 1.0, 0.8341, 0.055], ["Ga", 0.9999, 0.3329, 0.0559], ["N", 0.0, 0.5, 0.0696], ["N", 0.1667, 0.8333, 0.0696], ["N", 0.0, 0.0, 0.0696], ["N", 0.1667, 0.3333, 0.0696], ["N", 0.3333, 0.6667, 0.0696], ["N", 0.3333, 0.1667, 0.0696], ["N", 0.5, 0.5, 0.0696], ["N", 0.6667, 0.8333, 0.0696], ["N", 0.5, 0.0, 0.0696], ["N", 0.6667, 0.3333, 0.0696], ["N", 0.8333, 0.6667, 0.0696], ["N", 0.8333, 0.1667, 0.0696], ["Ga", 0.0, 0.5, 0.1117], ["Ga", 0.1667, 0.8333, 0.1117], ["Ga", 0.0, 0.0, 0.1117], ["Ga", 0.1667, 0.3333, 0.1117], ["Ga", 0.3333, 0.6667, 0.1117], ["Ga", 0.3333, 0.1667, 0.1117], ["Ga", 0.5, 0.5, 0.1117], ["Ga", 0.6667, 0.8333, 0.1117], ["Ga", 0.5, 0.0, 0.1117], ["Ga", 0.6667, 0.3333, 0.1117], ["Ga", 0.8333, 0.6667, 0.1117], ["Ga", 0.8333, 0.1667, 0.1117], ["N", 0.1667, 0.6667, 0.1255], ["N", 0.3333, 1.0, 0.1255], ["N", 0.1667, 0.1667, 0.1255], ["N", 0.3333, 0.5, 0.1255], ["N", 0.5, 0.8333, 0.1255], ["N", 0.5, 0.3333, 0.1255], ["N", 0.6667, 0.6667, 0.1255], ["N", 0.8333, 1.0, 0.1255], ["N", 0.6667, 0.1667, 0.1255], ["N", 0.8333, 0.5, 0.1255], ["N", 0.0, 0.8333, 0.1255], ["N", 1.0, 0.3333, 0.1255], ["Ga", 0.1667, 0.6667, 0.1676], ["Ga", 0.3333, 1.0, 0.1676], ["Ga", 0.1667, 0.1667, 0.1676], ["Ga", 0.3333, 0.5, 0.1676], ["Ga", 0.5, 0.8333, 0.1676], ["Ga", 0.5, 0.3333, 0.1676], ["Ga", 0.6667, 0.6667, 0.1676], ["Ga", 0.8333, 1.0, 0.1676], ["Ga", 0.6667, 0.1667, 0.1676], ["Ga", 0.8333, 0.5, 0.1676], ["Ga", 0.0, 0.8333, 0.1676], ["Ga", 1.0, 0.3333, 0.1676], ["N", 0.0, 0.5, 0.1814], ["N", 0.1667, 0.8333, 0.1814], ["N", 0.0, 0.0, 0.1814], ["N", 0.1667, 0.3333, 0.1814], ["N", 0.3333, 0.6667, 0.1814], ["N", 0.3333, 0.1667, 0.1814], ["N", 0.5, 0.5, 0.1814], ["N", 0.6667, 0.8333, 0.1814], ["N", 0.5, 0.0, 0.1814], ["N", 0.6667, 0.3333, 0.1814], ["N", 0.8333, 0.6667, 0.1814], ["N", 0.8333, 0.1667, 0.1814], ["Ga", 0.0, 0.5, 0.2235], ["Ga", 0.1667, 0.8333, 0.2235], ["Ga", 0.0, 0.0, 0.2235], ["Ga", 0.1667, 0.3333, 0.2235], ["Ga", 0.3333, 0.6667, 0.2235], ["Ga", 0.3333, 0.1667, 0.2235], ["Ga", 0.5, 0.5, 0.2235], ["Ga", 0.6667, 0.8333, 0.2235], ["Ga", 0.5, 0.0, 0.2235], ["Ga", 0.6667, 0.3333, 0.2235], ["Ga", 0.8333, 0.6667, 0.2235], ["Ga", 0.8333, 0.1667, 0.2235], ["N", 0.1667, 0.6667, 0.2372], ["N", 0.3333, 1.0, 0.2372], ["N", 0.1667, 0.1667, 0.2372], ["N", 0.3333, 0.5, 0.2372], ["N", 0.5, 0.8333, 0.2372], ["N", 0.5, 0.3333, 0.2372], ["N", 0.6667, 0.6667, 0.2372], ["N", 0.8333, 1.0, 0.2372], ["N", 0.6667, 0.1667, 0.2372], ["N", 0.8333, 0.5, 0.2372], ["N", 0.0, 0.8333, 0.2372], ["N", 1.0, 0.3333, 0.2372], ["H", 0.3333, 1.0, 0.2592], ["H", 0.1667, 0.1667, 0.2592], ["H", 0.3333, 0.5, 0.2592], ["H", 0.5, 0.8333, 0.2592], ["H", 0.6667, 0.6667, 0.2592], ["H", 0.6667, 0.1667, 0.2592], ["H", 0.8333, 0.5, 0.2592], ["H", 0.0, 0.8333, 0.2592], ["H", 1.0, 0.3333, 0.2592], ["O", 0.7611, 0.4314, 0.8616], ["O", 0.0277, 0.6007, 0.6387], ["Ti", 0.3276, 0.4954, 0.9348], ["O", 0.1444, 0.1178, 0.7393], ["O", 0.8241, 0.6534, 0.6415], ["Ti", 0.2164, 0.5398, 0.7186], ["Ti", 0.0409, 0.4511, 0.7811], ["O", 0.168, 0.4749, 0.918], ["O", 0.4945, 0.7275, 0.8217], ["O", 0.8848, 0.8619, 0.7363], ["Ti", 0.6909, 0.1853, 0.9368], ["O", 0.8849, 0.6187, 0.7515], ["O", 0.8524, 0.2992, 0.9173], ["O", 0.152, 0.849, 0.7881], ["Ti", 0.0569, 0.9588, 0.7184], ["Ti", 0.6143, 0.7674, 0.8899], ["Mg", 0.5159, 0.3611, 0.9384], ["Ti", 0.5326, 0.6733, 0.6687], ["O", 0.0168, 0.0374, 0.9577], ["O", 0.9924, 0.9509, 0.6395], ["O", 0.1192, 0.262, 0.6466], ["O", 0.4702, 0.6665, 0.9147], ["O", 0.0769, 0.3414, 0.7071], ["O", 0.4269, 0.3141, 0.7556], ["O", 0.6813, 0.6824, 0.6863], ["O", 0.5669, 0.8728, 0.8688], ["Ti", 0.1235, 0.1001, 0.6612], ["O", 0.8575, 0.3402, 0.7543], ["Ti", 0.6126, 0.4547, 0.8706], ["O", 0.6259, 0.2536, 0.7322], ["O", 0.8963, 0.1261, 0.7419], ["O", 0.4823, 0.1718, 0.6863], ["Ti", 0.2123, 0.7209, 0.6603], ["O", 0.122, 0.8321, 0.7307], ["Ti", 0.279, 0.8694, 0.7595], ["O", 0.8305, 0.1176, 0.6426], ["O", 0.3163, 0.3313, 0.9195], ["O", 0.1574, 0.3316, 0.9603], ["O", 0.3342, 0.6753, 0.6434], ["O", 0.4024, 0.8736, 0.7862], ["O", 0.4435, 0.037, 0.8572], ["Ti", 0.5156, 0.8146, 0.7272], ["O", 0.2001, 0.0319, 0.9148], ["Ti", 0.8101, 0.4949, 0.8249], ["Ti", 0.8553, 0.4922, 0.6611], ["Ti", 0.8247, 0.6783, 0.9226], ["O", 0.2062, 0.037, 0.6876], ["O", 0.5601, 0.8437, 0.6893], ["O", 0.0678, 0.3048, 0.7787], ["O", 0.6658, 0.8198, 0.6428], ["Ti", 0.5015, 0.8344, 0.9448], ["O", 0.1795, 0.8461, 0.9603], ["O", 0.4478, 0.2943, 0.8716], ["Ti", 0.1098, 0.822, 0.826], ["Ti", 0.0833, 0.2446, 0.7428], ["O", 0.0843, 0.5577, 0.7441], ["O", 0.4308, 0.3601, 0.7026], ["O", 0.6804, 0.3733, 0.6442], ["Ti", 0.502, 0.9772, 0.8883], ["O", 0.6418, 0.5207, 0.7394], ["O", 0.3925, 0.5847, 0.6998], ["O", 0.3935, 0.1992, 0.8137], ["O", 0.6512, 0.8361, 0.9634], ["Ti", 0.494, 0.3571, 0.7937], ["Ti", 0.0072, 0.6478, 0.7204], ["Mg", 0.6538, 0.0045, 0.664], ["Ti", 0.947, 0.2357, 0.6732], ["O", 0.838, 0.1603, 0.9599], ["O", 0.2256, 0.7642, 0.8388], ["O", 0.1709, 0.9877, 0.846], ["O", 0.6655, 0.5097, 0.9101], ["O", 0.3245, 0.8665, 0.6847], ["O", 0.5713, 0.1476, 0.9077], ["O", 0.6421, 0.9577, 0.9176], ["Ti", 0.3525, 0.1283, 0.8498], ["O", 0.4927, 0.512, 0.6449], ["O", 0.8425, 0.5031, 0.6994], ["O", 0.9244, 0.6801, 0.8293], ["O", 0.9976, 0.4861, 0.9623], ["O", 0.8227, 0.6731, 0.9602], ["O", 0.9881, 0.0563, 0.6884], ["Ti", 0.3392, 0.7387, 0.8131], ["O", 0.9667, 0.7744, 0.6886], ["O", 0.2128, 0.5854, 0.7947], ["O", 0.928, 0.4396, 0.8104], ["O", 0.7853, 0.8173, 0.9112], ["Ti", 0.1824, 0.8605, 0.923], ["O", 0.6486, 0.3037, 0.959], ["Ti", 0.8479, 0.7909, 0.666], ["O", 0.9256, 0.3713, 0.6595], ["Ti", 0.445, 0.2042, 0.7247], ["O", 0.453, 0.4961, 0.796], ["O", 0.3299, 0.7433, 0.7352], ["O", 0.4696, 0.4875, 0.9607], ["Ti", 0.7489, 0.4232, 0.7507], ["O", 0.508, 0.0246, 0.6421], ["O", 0.0042, 0.7337, 0.9111], ["Ti", 0.0111, 0.3679, 0.9396], ["Ti", 0.36, 0.0203, 0.6653], ["O", 0.6841, 0.3955, 0.7875], ["O", 0.6184, 0.478, 0.8284], ["O", 0.7772, 0.151, 0.6945], ["Ti", 0.7495, 0.7066, 0.7534], ["O", 0.272, 0.4403, 0.7432], ["O", 0.3525, 0.8618, 0.9115], ["O", 0.2119, 0.869, 0.6394], ["O", 0.1237, 0.609, 0.6923], ["Mg", 0.8174, 0.9736, 0.9409], ["Ti", 0.7571, 0.1593, 0.7335], ["Ti", 0.5884, 0.6365, 0.8184], ["O", 0.7311, 0.7207, 0.7918], ["Mg", 0.4941, 0.3407, 0.6635], ["O", 0.3648, 0.041, 0.744], ["Ti", 0.4548, 0.4824, 0.7309], ["Ti", 0.2, 0.1619, 0.9393], ["O", 0.6131, 0.6393, 0.8635], ["O", 0.3242, 0.1706, 0.6421], ["O", 0.3528, 0.6674, 0.9615], ["O", 0.5738, 0.6969, 0.7428], ["O", 0.3394, 0.1858, 0.9621], ["O", 0.5204, 0.9949, 0.9619], ["O", 0.6093, 0.9885, 0.7418]]}, "definitions": "The barrier for holes is the channel's valence edge less the insulator's, and that for electrons is the insulator's conduction edge less the channel's. By our own rule, the glass's valence edge passes over one filled level for every 20 anions, which in oxides usually puts it 0.2 to 0.7 eV under the highest, and with nitrogen can put it further. Its conduction edge passes over up to as many empty levels that are spread over fewer than ten atoms.", "run_times": ["r²SCAN and HSE06 on the channel's crystal (4 atoms): 11 s on 16 vCPUs (Intel Xeon).", "melt, quench and vibrations of the glass with PET-MAD, 6 runs (107 atoms): 1,479 to 1,655 s each on 4 vCPUs (Intel Xeon).", "r²SCAN relaxation of the glass in the DFT code, 6 runs (107 atoms): 259 to 1,138 s each on 16 vCPUs (Intel Xeon).", "levels of the glass in the DFT code, once with HSE06 and twice with dielectric-dependent PBE0, 6 runs (107 atoms): 349 to 669 s each on 16 vCPUs (AMD EPYC, Intel Xeon).", "melt and quench of the insulator on the channel with PET-MAD, 10 runs (290 atoms): 891 to 1,621 s each on 16 vCPUs (AMD EPYC, Intel Xeon).", "r²SCAN relaxation of the stack in the DFT code, 10 runs (380 atoms): 381 to 941 s each on 16 vCPUs (AMD EPYC, Intel Xeon)."]}